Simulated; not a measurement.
{"formula": "CuMgF6", "space_group": "P312", "property": "magnetic ground state among collinear orders", "method": {"name": "r²SCAN", "program": "dft", "known_error": "On insulators without a U in our tests, it told rightly whether a magnet has a net moment or is an antiferromagnet in 124 of 135, missed measured ordered moments by 0.4 μB on average, and gave an order to 9 of 22 that really have none. Its competing phases and elements may have used any of our builds. Put on one zero, their energies agreed within 0.13 meV per atom in nine of ten, but about one magnetic run in fifty ended in another state."}, "notes": ["The moments are spins alone, and a site's is that within a sphere whose radius is about 0.4 of its atom's shortest bond."], "caution": "Some of these results are doubtful; see the notes after them.", "values": {"magnetic_order": "ferromagnetic", "kind_of_order_is_decided_in_this_method": true, "net_moment_μB_per_formula_unit": 1.0, "magnetisation_T": 0.13, "site_moments_μB": {"Cu": 0.58, "F": [0.12, -0.03]}, "list_of_orders_from_another_structure_or_filling": [{"order": "parallel spins", "energy_meV_per_magnetic_atom": 0}, {"order": "spins opposed in half of the Cu–Cu pairs at 4.48 Å and 2/3 at 4.72 Å", "energy_meV_per_magnetic_atom": 9.1}, {"order": "spins opposed in all of the Cu–Cu pairs at 4.48 Å and 2/3 at 4.72 Å", "energy_meV_per_magnetic_atom": 17.5}, {"order": "spins opposed in none of the Cu–Cu pairs at 4.48 Å and 2/3 at 4.72 Å", "energy_meV_per_magnetic_atom": 28}]}, "structure": {"cell": {"a": 4.725, "c": 4.505}, "sites": [["Cu", "1a", 0, 0, 0], ["Mg", "1d", "1/3", "2/3", 0.5], ["F", "6l", 0.0008, 0.3137, 0.2362]], "relaxed_in": "r²SCAN", "starting_structure": "a calculated one from the Alexandria database"}, "ground_state": {"method": "r²SCAN", "program": "dft", "energy_above_hull_meV_per_atom": 103}, "notes_on_the_results": {"notes": ["By their coarse meshes of k-points, the list's energies can be several meV off.", "The runs in the list of orders had another structure, spin state or filling of the orbitals than the ground state, so their energies don't measure the coupling of its spins.", "This is the lowest state found from 11 collinear starts. The list's distances and energies, per Cu, are from rougher runs with fewer k-points, on the structure to which parallel spins first relaxed. With the two compared states relaxed and with the full k-points, the best other state (spins opposed in all of the pairs at 4.48 Å and 2/3 at 4.72 Å) lies 1.3 meV per Cu higher. The list leaves out further states, from +32 up.", "Parallel spins gain 51 meV per Cu on leaving the crystal's symmetry, under which the electrons share a degenerate level's orbitals equally. That comes from filling some of those orbitals rather than others, together with the distortion, and mostly from the filling if the atoms hardly move.", "A distortion to a lower symmetry strains the crystal by up to 2.1% and shifts atoms by up to 0.06 Å, which is averaged out in the structure that is given. Before that averaging, Cu has 6 F (2 at 1.76, 2 at 1.85 and 2 at 1.86 Å).", "Without a U, the gap in r²SCAN of a compound with moments on an open d shell can be several times too narrow."]}}